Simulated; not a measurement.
{"formula": "Mn2ScInO6", "space_group": "R3", "property": "band gap and magnetic moments under pressure", "method": {"name": "r²SCAN+U (U = 1.7 eV on Mn), from cells of slightly less and more volume with the shape and atoms relaxed, at 0 K", "program": "dft", "known_error": "In our tests of r²SCAN on nine mostly stiff crystals without moments, the gap's dE/d ln V was on average 1.0 eV from the measured one and its dE/dP 7 meV per GPa, though a soft crystal's error per GPa can be many times that, and those tests say nothing of a magnet's slopes."}, "notes": ["The remaining notes are on the crystal's structure and ground state.", "In our tests on oxides, the gap in r²SCAN with a U missed measured ones by 0.5 eV on average, and was about as often too wide as too narrow.", "r²SCAN+U can choose the wrong magnetic order, or give one to a crystal that really has none."], "values": {"gap_slope_with_pressure_meV_per_GPa": -19.2, "gap_slope_with_log_volume_eV": 3.28, "least_direct_gap_slope_with_log_volume_eV": 3.15, "log_moment_slope_with_log_volume": 0.19, "hydrostatic_bulk_modulus_GPa": 171}, "structure": {"cell": {"a": 5.246, "c": 14.067}, "sites": [["Mn", "3a", 0, 0, 0], ["Mn", "3a", 0, 0, 0.4871], ["Sc", "3a", 0, 0, 0.6983], ["In", "3a", 0, 0, 0.2081], ["O", "9b", 0.0086, 0.2935, 0.0876], ["O", "9b", 0.0046, 0.6251, 0.2627]], "relaxed_in": "r²SCAN+U (U = 1.7 eV on Mn)", "starting_structure": "a calculated one from the Alexandria database"}, "ground_state": {"method": "r²SCAN+U", "program": "dft", "energy_above_hull_meV_per_atom": 59, "band_gap_eV": 0.74, "magnetic_order": "ferromagnetic"}, "notes_on_the_results": {"notes": ["With 2% less and more volume (steps of 0.02 in ln V), and the shape and atoms relaxed, in the same magnetic order, the pressure changes by +3.57 and −3.28 GPa, which is a bulk modulus of 171 GPa. Each 1% of volume changes a by 0.26% and c by 0.48%.", "The r²SCAN+U gap changes by −65 meV when squeezed and by +67 meV when stretched, so dE/d ln V is 3.28 eV and dE/dP is −19.2 meV per GPa.", "The least direct gap changes by −62 meV when squeezed and by +64 meV when stretched, so its dE/d ln V is 3.15 eV and its dE/dP is −18.4 meV per GPa.", "The integral of the spin density's size, which is 0.85 μB per atom, changes by −0.38% when squeezed and by +0.39% when stretched, so d ln m/d ln V is 0.19. The net moment doesn't change."]}, "run_times": {"this_property": ["r²SCAN+U relaxation in a fixed cell, 5 runs (10 atoms, 7×7×7 k-mesh, spin-polarised): from 15 s (3 steps) to 24 s (5 steps) on 16 vCPUs, summing to 93 s.", "r²SCAN+U single point with band energies, 3 runs (10 atoms, 7×7×7 k-mesh, bands at 54 k-points, spin-polarised): 7 to 13 s each on 16 vCPUs (AMD EPYC), summing to 28 s.", "Together these used 32 vCPU-minutes."]}}